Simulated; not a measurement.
{"material": "amorphous SiO₂/largely crystalline HfO₂ with an oxide layer of 50% Be and 50% Ra", "family": "dipole layers between amorphous silica and largely crystalline hafnia", "design": {"dopant": "Ra", "codopant": "Be", "share": 50}, "added_cations_1e14_per_cm2": {"Be": 3.63, "Ra": 3.63}, "method": "Learned potentials made this structure. NEP89 quenched the two films, and PET-MAD relaxed them, and then, with every mass set to 25 u, melted the middle of the stack at 5000 K, held it at 3200 K for 4.5 ps, cooled it to 1400 K in 9 ps and then to 100 K, and relaxed it. r²SCAN at 500 eV (PAW, Γ point, dipole correction) then relaxed it for up to 12 steps, towards 0.12 eV/Å. Atoms tagged 0 stayed where the potentials put them, and those tagged 2 moved as one body. The undoped stacks' and crystalline oxides' values were calculated beforehand in the DFT code, with the same PAW files. A threshold shift is the vacuum step of a blank, which is the same stack with a layer of HfO₂, less this stack's.", "check_against_measurements": "This method missed its check: for six elements, differences between mean shifts were 0.32 V off, where 0.25 was allowed and predicting no change gives 0.44. That supports a large change's direction, and not its size. The other quantities are unchecked. No measured shift was compared for Be. No measured shift was compared for Ra.", "limits": "There is no silicon channel, gate metal or fixed charge, and the layer was put at the interface by hand. The potentials have no explicit long-range electrostatics. PET-MAD's energies favour large dipoles more than r²SCAN's do, so it probably exaggerates differences between layers. The slab's free faces can set its gap. The melt's height is fixed by an assumed volume for each oxide, which the added thickness mostly repeats.", "note": "This is one small glass. Its step scatters from glass to glass by 0.6 to 1.2 V, depending on the layer, so only the mean of many is a prediction. A state's shares are as the DFT code divides it among the atoms, and another division would give other shares.", "zero_of_the_shifts": "The blank only adds HfO₂ to HfO₂, which should shift nothing, yet its vacuum step lies 0.26 ± 0.05 V from that of the stack with no layer, for an unknown cause. So the zero of these shifts is unsure by about that much, and those from the blank were mostly more negative than the measured ones.", "threshold_shift_of_all_cells_V": {"mean": -0.628, "standard_error": 0.077, "cells": 128, "mean_from_the_stack_with_no_layer": -0.363}, "r2SCAN": {"vacuum_step_hafnia_less_silica_eV": -1.552, "slab_gap_eV": 3.704, "highest_filled_state_shares": {"Si": 0.03, "O": 0.94, "Hf": 0.0, "Be": 0.01, "Ra": 0.02}, "lowest_empty_state_shares": {"Si": 0.0, "O": 0.4, "Hf": 0.6, "Be": 0.0, "Ra": 0.0}, "threshold_shift_V": -0.231, "largest_force_left_eV_per_angstrom": 0.065, "dopants": {"Be": {"effective_coordination_number": 3.06, "oxygen_bond_angstrom": 1.57, "share_of_its_oxygens_on_Si": 0.69, "share_of_its_oxygens_on_Hf": 0.54}, "Ra": {"effective_coordination_number": 5.65, "oxygen_bond_angstrom": 2.796, "share_of_its_oxygens_on_Si": 0.61, "share_of_its_oxygens_on_Hf": 0.52}}, "Si_O_Si_bridges": 40, "oxygens_on_one_Si": 16, "O_O_bonds": 0}, "structure_from_the_learned_potentials": {"cell_angstrom": [10.5, 10.5, 29.0], "elements": "Si Si Si O O Si O Si O O O O O Si O Si O Si O O O Si O O Si O O O O O Si Si Si O Si Si O Si O O O O Si O Si O O O O O Si Si O O O Si Si O O O Si O O Si O O O O O O O O O O Hf O Hf Hf Hf O O Hf O O O O O O Hf Hf O Hf Hf O O Hf Hf O O Hf Hf Hf O O O Hf O Hf O Hf Hf O O O O O Hf O O Hf O O O O O O O O O O Hf O O O O O Hf O O Hf O O O Hf O O O Be O Be O O O Be O Ra Ra Ra Be Ra", "tags": "0111111110000101010111011111001000110011111001111100000000010000100101112111222211211221122121221212212121112212111211221111212112112221212222211111111111111111", "positions_angstrom": [[6.223, 4.49, 6.564], [5.89, 4.267, 9.636], [9.733, 2.278, 11.13], [5.409, 10.085, 15.235], [9.577, 9.869, 13.086], [0.979, 4.689, 11.339], [0.64, 4.903, 9.767], [10.443, 6.691, 13.467], [0.647, 5.969, 12.219], [4.187, 0.811, 5.913], [7.568, 8.087, 6.015], [6.368, 3.982, 8.092], [7.666, 4.291, 5.816], [2.927, 4.886, 15.542], [9.73, 7.758, 7.496], [5.631, 9.359, 13.845], [4.166, 2.169, 8.108], [7.643, 2.744, 13.398], [9.373, 4.705, 7.75], [10.415, 0.84, 11.087], [4.885, 10.125, 12.605], [4.678, 9.775, 11.048], [4.89, 8.663, 6.368], [0.803, 7.692, 14.367], [0.413, 10.254, 12.286], [5.806, 2.768, 10.241], [6.155, 9.345, 10.481], [3.369, 8.976, 10.619], [3.679, 10.112, 8.207], [10.27, 10.38, 7.224], [6.885, 9.427, 8.994], [9.988, 9.17, 8.238], [6.169, 7.696, 6.824], [6.127, 0.39, 8.389], [3.419, 5.824, 10.556], [4.588, 6.494, 13.318], [9.416, 6.224, 5.467], [9.2, 7.764, 5.962], [9.452, 2.982, 9.727], [2.604, 4.566, 11.302], [4.217, 6.545, 11.761], [1.534, 0.498, 13.128], [1.861, 8.478, 10.176], [8.571, 9.499, 8.915], [10.389, 3.931, 8.763], [4.447, 5.112, 9.54], [8.239, 2.201, 11.856], [0.261, 3.337, 11.933], [2.313, 6.889, 9.962], [6.77, 5.049, 10.759], [9.216, 4.729, 6.12], [3.746, 9.859, 6.587], [6.428, 7.874, 8.448], [5.076, 3.48, 5.958], [2.205, 9.547, 6.046], [0.645, 10.102, 5.891], [0.906, 2.618, 6.221], [0.977, 9.071, 8.858], [0.717, 1.18, 5.419], [6.126, 5.939, 13.41], [3.995, 2.358, 6.487], [5.842, 6.102, 6.526], [2.51, 2.918, 6.095], [4.596, 0.791, 8.87], [4.33, 0.758, 10.45], [0.59, 2.769, 7.841], [10.373, 3.712, 5.544], [0.932, 8.9, 11.44], [10.183, 8.895, 5.196], [8.964, 7.235, 13.001], [6.126, 2.463, 12.89], [3.438, 5.795, 14.213], [9.775, 4.721, 21.982], [4.489, 8.675, 19.231], [7.95, 6.134, 14.664], [9.978, 6.243, 17.982], [1.026, 0.586, 22.275], [6.275, 8.494, 23.372], [2.771, 3.248, 23.374], [6.275, 9.968, 21.983], [4.486, 3.241, 19.796], [9.926, 2.102, 19.599], [6.274, 1.996, 21.79], [0.991, 0.798, 20.1], [1.138, 8.632, 19.703], [4.523, 1.951, 23.747], [1.025, 1.956, 23.748], [4.442, 0.77, 20.242], [6.14, 1.916, 19.596], [9.775, 3.25, 23.375], [2.776, 9.971, 21.989], [9.676, 7.609, 19.574], [6.272, 3.247, 23.374], [7.831, 4.93, 16.181], [1.025, 7.204, 23.748], [9.778, 8.499, 23.376], [1.115, 4.876, 18.562], [2.775, 1.998, 21.789], [7.128, 8.927, 13.58], [4.525, 0.584, 22.274], [4.522, 5.833, 22.268], [0.115, 7.426, 16.3], [6.278, 7.245, 21.785], [4.572, 6.127, 20.18], [8.021, 1.952, 23.746], [1.01, 10.074, 18.241], [5.781, 0.508, 18.235], [2.762, 2.12, 19.621], [8.026, 7.201, 23.741], [1.024, 5.838, 22.272], [6.274, 7.514, 19.714], [1.021, 4.398, 23.801], [9.617, 3.75, 18.356], [1.005, 6.12, 20.152], [1.57, 8.802, 16.748], [4.523, 4.392, 23.796], [7.962, 5.005, 18.14], [10.282, 1.127, 17.819], [9.781, 2.001, 21.791], [2.776, 8.497, 23.374], [2.694, 3.602, 18.115], [2.496, 3.468, 14.94], [8.661, 7.665, 15.74], [8.067, 1.325, 19.99], [8.023, 4.394, 23.797], [8.089, 6.063, 20.009], [9.777, 9.971, 21.988], [2.85, 6.199, 18.383], [6.183, 6.291, 18.128], [6.274, 4.718, 21.982], [2.816, 7.519, 19.818], [6.577, 3.617, 18.493], [4.526, 7.199, 23.741], [2.774, 7.248, 21.788], [9.786, 7.25, 21.788], [1.062, 3.346, 19.939], [8.024, 5.833, 22.27], [2.924, 0.405, 18.318], [2.772, 4.72, 21.986], [8.025, 0.583, 22.275], [4.527, 9.641, 23.799], [8.023, 9.643, 23.8], [1.027, 9.646, 23.804], [4.527, 4.8, 18.466], [8.245, 2.002, 14.64], [9.857, 8.797, 17.877], [9.932, 5.58, 14.591], [8.576, 8.765, 13.141], [4.677, 8.0, 13.893], [6.904, 5.112, 12.245], [4.267, 4.992, 16.459], [7.898, 8.599, 19.618], [7.921, 4.356, 13.243], [4.431, 10.387, 18.905], [1.558, 5.541, 16.308], [3.967, 8.177, 16.413], [3.397, 2.172, 12.888], [10.494, 2.987, 15.501], [6.598, 2.362, 11.408], [7.789, 10.345, 16.516]]}, "structure_after_r2SCAN": {"cell_angstrom": [10.5, 10.5, 29.0], "elements": "Si Si Si O O Si O Si O O O O O Si O Si O Si O O O Si O O Si O O O O O Si Si Si O Si Si O Si O O O O Si O Si O O O O O Si Si O O O Si Si O O O Si O O Si O O O O O O O O O O Hf O Hf Hf Hf O O Hf O O O O O O Hf Hf O Hf Hf O O Hf Hf O O Hf Hf Hf O O O Hf O Hf O Hf Hf O O O O O Hf O O Hf O O O O O O O O O O Hf O O O O O Hf O O Hf O O O Hf O O O Be O Be O O O Be O Ra Ra Ra Be Ra", "tags": "0111111110000101010111011111001000110011111001111100000000010000100101112111222211211221122121221212212121112212111211221111212112112221212222211111111111111111", "positions_angstrom": [[6.223, 4.49, 6.564], [5.9, 4.247, 9.647], [9.756, 2.239, 11.108], [5.443, 10.008, 15.245], [9.497, 9.764, 12.971], [0.994, 4.644, 11.346], [0.623, 4.9, 9.782], [10.439, 6.615, 13.509], [0.68, 5.896, 12.276], [4.187, 0.811, 5.913], [7.568, 8.087, 6.015], [6.368, 3.982, 8.092], [7.666, 4.291, 5.816], [2.908, 4.862, 15.607], [9.73, 7.758, 7.496], [5.62, 9.278, 13.854], [4.166, 2.169, 8.108], [7.674, 2.725, 13.391], [9.373, 4.705, 7.75], [10.398, 0.784, 11.038], [4.887, 10.07, 12.615], [4.687, 9.767, 11.051], [4.89, 8.663, 6.368], [0.759, 7.652, 14.408], [0.362, 10.199, 12.261], [5.832, 2.738, 10.219], [6.166, 9.348, 10.477], [3.383, 8.957, 10.609], [3.679, 10.112, 8.207], [10.27, 10.38, 7.224], [6.887, 9.432, 8.996], [9.988, 9.17, 8.238], [6.169, 7.696, 6.824], [6.127, 0.39, 8.389], [3.421, 5.791, 10.567], [4.561, 6.441, 13.364], [9.416, 6.224, 5.467], [9.2, 7.764, 5.962], [9.464, 2.96, 9.712], [2.614, 4.514, 11.28], [4.192, 6.486, 11.805], [1.422, 0.457, 13.161], [1.873, 8.458, 10.172], [8.571, 9.499, 8.915], [10.389, 3.931, 8.763], [4.462, 5.103, 9.545], [8.27, 2.189, 11.85], [0.296, 3.278, 11.91], [2.33, 6.868, 9.961], [6.772, 5.018, 10.786], [9.216, 4.729, 6.12], [3.746, 9.859, 6.587], [6.428, 7.874, 8.448], [5.076, 3.48, 5.958], [2.205, 9.547, 6.046], [0.645, 10.102, 5.891], [0.906, 2.618, 6.221], [0.977, 9.071, 8.858], [0.717, 1.18, 5.419], [6.089, 5.854, 13.454], [3.995, 2.358, 6.487], [5.842, 6.102, 6.526], [2.51, 2.918, 6.095], [4.596, 0.791, 8.87], [4.323, 0.745, 10.452], [0.59, 2.769, 7.841], [10.373, 3.712, 5.544], [0.942, 8.859, 11.43], [10.183, 8.895, 5.196], [8.963, 7.128, 13.009], [6.153, 2.467, 12.874], [3.416, 5.763, 14.279], [9.764, 4.732, 22.053], [4.488, 8.675, 19.31], [7.951, 6.072, 14.697], [9.963, 6.232, 18.055], [1.015, 0.597, 22.346], [6.264, 8.505, 23.443], [2.76, 3.259, 23.445], [6.264, 9.979, 22.054], [4.474, 3.226, 19.864], [9.91, 2.08, 19.641], [6.263, 2.007, 21.86], [0.966, 0.778, 20.174], [1.129, 8.614, 19.779], [4.512, 1.962, 23.818], [1.014, 1.967, 23.818], [4.438, 0.761, 20.312], [6.135, 1.908, 19.648], [9.763, 3.261, 23.445], [2.765, 9.982, 22.059], [9.667, 7.607, 19.628], [6.26, 3.257, 23.445], [7.828, 4.901, 16.244], [1.014, 7.215, 23.819], [9.767, 8.51, 23.447], [1.096, 4.857, 18.638], [2.764, 2.009, 21.86], [7.095, 8.784, 13.559], [4.513, 0.595, 22.345], [4.511, 5.844, 22.338], [0.124, 7.39, 16.343], [6.267, 7.255, 21.856], [4.572, 6.124, 20.258], [8.009, 1.962, 23.816], [1.006, 10.038, 18.298], [5.775, 0.522, 18.296], [2.752, 2.1, 19.674], [8.014, 7.212, 23.812], [1.013, 5.848, 22.342], [6.271, 7.512, 19.782], [1.01, 4.409, 23.872], [9.58, 3.738, 18.447], [0.995, 6.101, 20.228], [1.591, 8.729, 16.853], [4.512, 4.403, 23.866], [7.946, 5.007, 18.19], [10.291, 1.108, 17.871], [9.77, 2.011, 21.861], [2.764, 8.508, 23.445], [2.689, 3.584, 18.203], [2.505, 3.435, 15.04], [8.657, 7.609, 15.778], [8.056, 1.332, 20.083], [8.012, 4.405, 23.867], [8.064, 6.063, 20.082], [9.766, 9.982, 22.058], [2.842, 6.171, 18.476], [6.169, 6.311, 18.181], [6.263, 4.729, 22.053], [2.818, 7.512, 19.878], [6.564, 3.635, 18.582], [4.515, 7.21, 23.812], [2.762, 7.259, 21.858], [9.774, 7.261, 21.859], [1.046, 3.322, 20.003], [8.012, 5.844, 22.34], [2.913, 0.383, 18.396], [2.76, 4.731, 22.056], [8.013, 0.594, 22.345], [4.516, 9.652, 23.87], [8.012, 9.654, 23.871], [1.016, 9.657, 23.875], [4.517, 4.784, 18.534], [8.262, 1.986, 14.64], [9.846, 8.787, 17.937], [9.933, 5.518, 14.644], [8.531, 8.65, 13.087], [4.648, 7.941, 13.938], [6.905, 5.084, 12.278], [4.242, 4.997, 16.543], [7.891, 8.593, 19.708], [7.947, 4.34, 13.253], [4.438, 10.389, 18.965], [1.554, 5.53, 16.384], [4.024, 8.092, 16.496], [3.398, 2.072, 12.976], [10.502, 2.947, 15.604], [6.623, 2.363, 11.404], [7.8, 10.336, 16.474]]}, "run_times": ["melt and quench of 2 cells with the learned potential PET-MAD, 64 runs (160 atoms): 2,158 to 6,108 s each on 4 vCPUs (AMD EPYC, Intel Xeon).", "r²SCAN relaxation, 128 runs (160 atoms): 242 to 1,417 s each on 16 vCPUs (AMD EPYC, Intel Xeon).", "HSE06 single point, 4 runs (160 atoms): 644 to 973 s each on 16 vCPUs (AMD EPYC, Intel Xeon)."]}